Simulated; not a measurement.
{"step": "SiCl(CH3)2* → SiClCH3* + CH3*", "face": "Ir(111)", "about": "Part of a network of reactions for the thermal atomic layer deposition of Ir on itself. The slab was cut from the crystal at rev-vdW-DF2's lattice (a = 3.859 Å), and is 11.1 Å thick, with its lowest 67% of atoms held. In rev-vdW-DF2's tests of this slab with Cl, CO and an adatom, a finer k-mesh than the energies' moved an energy of adsorption by up to 0.02 eV (1.0%), a wider cell (where the site was the same) by 0.05 eV (2.3%), and more held layers by 0.06 eV (2.9%), where the percentages are of those energies' mean size.", "method": "Plane-wave PAW DFT in our DFT code. rev-vdW-DF2 made the structures and vibrations, from starts that learned potentials proposed, and r²SCAN+rVV10, optB88-vdW and RPBE are single points on those structures. optB88-vdW is close kin to rev-vdW-DF2, so their agreement shows little, and RPBE has no dispersion, so it binds large fragments too weakly. A star marks what is adsorbed. Each fragment is alone in its cell on a clean face, where a film that grows is crowded and rough. Energies are electronic, with no zero-point energy unless they say so. The slab is Ir96, with its lowest 64 atoms held, in a cell of 1.03 nm² by 27.5 Å, with a dipole correction. Its k-mesh is 2×2 shifted for structures and 3×3 shifted for energies, which are extrapolated from a Gaussian smearing of 0.2 eV. Each energy had a search for lower electronic states. rev-vdW-DF2's also tested for a magnet, and the other methods have spin only where it found one. Wavenumbers are with the slab held still, so by the reduced mass the stretch of a bond to one of its atoms is too low, by up to about half where that atom is much the lighter. Reactants and products are each at their lowest found, and apart, from runs that aren't among those timed here. Atoms count as bonded within 1.22 times the sum of their covalent radii plus 0.1 Å, and hollows of different stacking aren't told apart.", "search": "The learned potential PET-MAD began 18 scans and 40 guesses with the bonds half made, and refined the lowest, which it also tried at 24 other places. Another learned potential climbed from 32 copies of the lowest tops. DFT tried 1 of the lowest paths, and a lower one may exist. Moves between sites and conformers are taken to be faster than the step. One calculator jumped between all these structures, which is the likely cause of any warning on its trajectory's energy.", "known_errors": ["Against 15 barriers of small molecules on Ru, Rh, Ir and NiAl, derived from measurements (three are those of functionals that match molecular beams, one of them RPBE), the mean absolute error was 0.41 eV (46% of the mean size) in rev-vdW-DF2, 0.50 (55%) in r²SCAN+rVV10, 0.35 (39%) in optB88-vdW and 0.16 (18%) in RPBE. On average rev-vdW-DF2 put the 7 from the gas 0.56 eV (77%) too low, the 5 splittings on the surface 0.29 eV (31%) too low and the 3 recombinations 0.28 eV (22%) too high. In rev-vdW-DF2, 29 differences between them of over 0.2 eV (0.87 on average) were 58% off, and 86% had the right sign. So rev-vdW-DF2 missed our pass mark (0.2 eV and 25%, with differences under 50% off and 85% right in sign). RPBE met it. Trends between faces are barely tested. No measured case had a halogen, a precursor or a large ligand, or was on Mo or a silicide.", "A random 162 steps were searched again on PET-MAD alone, about three times as hard and from another seed. In rev-vdW-DF2 its top was over 0.1 eV lower (about 14% of a typical barrier) in 24, and that much higher in 11. Only 10 of the lower ones were converged saddles that lead to the products, and those were at most 0.5 eV lower.", "As a test of the program alone, VASP made r²SCAN+rVV10 single points on the same structures for 1099 steps of smaller fragments without spin. Its barriers differed from our DFT code's by a mean 0.004 eV (0.6% of their mean size), and by at most 0.03."], "outcome": "The top is a saddle that was converged on DFT's forces, with a negative curvature along its mode. DFT relaxations from its two sides gave the structures before and after it. Those could stop at 0.05 eV/Å, so either may be a shelf and no true minimum.", "top_above_the_reactants_eV": {"rev-vdW-DF2": 0.5, "r²SCAN+rVV10": 0.43, "optB88-vdW": 0.62, "RPBE": 0.66, "range": "0.23 eV, 42% of their mean size (0.19 eV without RPBE)"}, "reaction_energy_eV": {"rev-vdW-DF2": -0.31, "r²SCAN+rVV10": -0.38, "optB88-vdW": -0.23, "RPBE": -0.24, "range": "0.15 eV, 52% of their mean size (0.15 eV without RPBE)", "signs": "agree"}, "rates": {"about": "By transition-state theory, at kT/h over the highest in free energy of the top and the two sides, with no tunnelling, diffusion or count of equivalent paths. Where two fragments meet, a constant is per site, and is to be multiplied by both coverages. The adsorbate's atoms vibrate harmonically on a rigid slab, with imaginary modes and those under 50 cm⁻¹ raised to that, which understates the entropy of what is loosely bound.", "°C": [200, 300, 400], "forward": {"rev-vdW-DF2_zero_point_change_to_the_top_eV": -0.03, "rev-vdW-DF2_prefactor_over_the_top_at_300_°C_per_s": "1.1e+12", "log10_rate_constant_per_s": {"rev-vdW-DF2": [7.1, 8.0, 8.6], "r²SCAN+rVV10": [7.8, 8.6, 9.1], "optB88-vdW": [5.8, 6.9, 7.7], "RPBE": [5.3, 6.5, 7.3], "range": [2.5, 2.1, 1.8], "range_without_RPBE": [2.0, 1.7, 1.4]}}, "backward": {"rev-vdW-DF2_zero_point_change_to_the_top_eV": -0.01, "rev-vdW-DF2_prefactor_over_the_top_at_300_°C_per_s": "3.8e+11", "log10_rate_constant_per_s": {"rev-vdW-DF2": [3.0, 4.5, 5.6], "r²SCAN+rVV10": [3.1, 4.6, 5.6], "optB88-vdW": [2.6, 4.2, 5.3], "RPBE": [2.1, 3.7, 4.9], "range": [1.0, 0.9, 0.7], "range_without_RPBE": [0.5, 0.4, 0.3]}}}, "in_rev-vdW-DF2": {"apart": {"SiCl(CH3)2*": "Si to 1 Ir; Cl to 1 Ir", "CH3*": "C to 1 Ir", "SiClCH3*": "Si to 3 Ir; Cl to 1 Ir"}, "along_the_path": {"before": {"eV_against_the_top_on_the_structures_mesh": -0.48, "parting_Si5–C6_Å": 1.88, "bonded": "Si to 1 Ir; Cl to 1 Ir"}, "top": {"eV_against_the_top_on_the_structures_mesh": 0.0, "parting_Si5–C6_Å": 2.05, "bonded": "Si to 3 Ir; C to 1 Ir; Cl to 1 Ir"}, "after": {"eV_against_the_top_on_the_structures_mesh": -0.41, "parting_Si5–C6_Å": 2.95, "bonded": "Si to 3 Ir; C to 2 Ir; H to 1 Ir; Cl to 1 Ir"}}, "at_the_top": {"bonds_to_the_slab_Å": {"Si5–Ir(s)": [2.33, 2.48, 2.99], "C6–Ir(s)": [2.39], "Cl10–Ir(s)": [2.53]}, "own_bonds_Å": {"C1–Si5": 1.88, "Si5–C6": 2.05, "Si5–Cl10": 2.22}, "bader_charge_e": 0.59, "bader_charges_e": {"C1": -0.7, "Si5": 2.23, "C6": -0.6, "Cl10": -0.61}, "work_function_eV": {"clean": 5.75, "with_it": 4.82}, "d_band_centre_of_the_bonded_atoms_when_clean_eV": -2.13, "largest_move_of_a_slab_atom_Å": 0.18, "wavenumbers_cm-1": "99i 65 86 138 158 177 191 204 220 240 329 356 396 601 685 746 769 796 1181 1223 1351 1366 1390 1401 2867 2938 2939 3023 3034 3042", "structure_Å": "C1 0.00 0.00 3.53; H2 -0.25 -1.07 3.57; H3 -0.93 0.57 3.41; H4 0.50 0.30 4.47; Si5 1.09 0.30 2.03; C6 1.70 2.19 2.53; H7 2.34 1.76 3.31; H8 0.77 2.62 2.94; H9 2.30 3.03 2.14; Cl10 2.96 -0.76 2.58; Ir(s) 3.13 -0.64 0.06; Ir(s) 1.71 1.81 0.17; Ir(s) 0.31 -0.63 0.05"}}, "run_times": ["a search for a fragment's poses with the learned potential PET-MAD (106 atoms): 531 s on 16 vCPUs (AMD EPYC).", "a search for a step's saddles with the learned potential PET-MAD (106 atoms): 2,049 s on 16 vCPUs (Intel Xeon).", "rev-vdW-DF2 search for a saddle and its ends in our DFT code, with the learned potential PET-MAD choosing the steps (106 atoms): 1,694 s on 16 vCPUs (Intel Xeon).", "rev-vdW-DF2 relaxation of a slab in our DFT code (96 atoms): 58 s on 16 vCPUs (AMD EPYC).", "rev-vdW-DF2 single point on a slab in our DFT code, with a search for lower electronic states, 3 runs (96 to 106 atoms): 30 to 651 s each on 16 vCPUs (AMD EPYC, Intel Xeon).", "r²SCAN+rVV10 single point on a slab in our DFT code, with a search for lower electronic states, 2 runs (96 to 106 atoms): 206 to 277 s each on 16 vCPUs (AMD EPYC).", "optB88-vdW single point on a slab in our DFT code, with a search for lower electronic states, 2 runs (96 to 106 atoms): 52 to 86 s each on 16 vCPUs (AMD EPYC).", "RPBE single point on a slab in our DFT code, with a search for lower electronic states, 2 runs (96 to 106 atoms): 39 to 74 s each on 16 vCPUs (AMD EPYC).", "searches for saddles and their ends with a learned potential, and not DFT (106 atoms): 25 s on one shared H100.", "rev-vdW-DF2 force constants of an adsorbate by finite differences in our DFT code, 2 runs (106 atoms): 699 to 928 s each on 16 vCPUs (AMD EPYC)."]}